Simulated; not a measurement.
{"formula": "SrCaYBiO6", "space_group": "P-1", "property": "band gap under pressure", "method": {"name": "r²SCAN, from cells of slightly less and more volume with the shape and atoms relaxed, at 0 K", "program": "dft", "known_error": "In our tests of r²SCAN on nine mostly stiff crystals without moments, the gap's dE/d ln V was on average 1.0 eV from the measured one and its dE/dP 7 meV per GPa, though a soft crystal's error per GPa can be many times that."}, "notes": ["The slopes leave out spin–orbit coupling, which can change them.", "The remaining notes are on the crystal's structure and ground state.", "The gap in r²SCAN is typically 20 to 30% too narrow, by our tests."], "caution": "The crystal's structure or ground state is in some doubt; see the notes after the results.", "structure": {"cell": {"a": 5.788, "b": 5.964, "c": 8.309, "alpha": 90.01, "beta": 89.86, "gamma": 89.89}, "sites": [["Sr", "2i", 0.0106, 0.5501, 0.2491], ["Ca", "2i", 0.4864, 0.0485, 0.2502], ["Y", "1a", 0, 0, 0], ["Y", "1h", 0.5, 0.5, 0.5], ["Bi", "1b", 0, 0, 0.5], ["Bi", "1e", 0.5, 0.5, 0], ["O", "2i", 0.1164, 0.0294, 0.7406], ["O", "2i", 0.1903, 0.2895, 0.4474], ["O", "2i", 0.2052, 0.3071, 0.045], ["O", "2i", 0.294, 0.8091, 0.4384], ["O", "2i", 0.3154, 0.7948, 0.063], ["O", "2i", 0.4062, 0.5585, 0.7589]], "relaxed_in": "r²SCAN", "starting_structure": "a calculated one from the Materials Project"}, "values": {"gap_slope_with_pressure_meV_per_GPa": 40.9, "gap_slope_with_log_volume_eV": -5.38, "least_direct_gap_slope_with_log_volume_eV": -5.75, "hydrostatic_bulk_modulus_GPa": 131}, "ground_state": {"method": "r²SCAN", "program": "dft", "energy_above_hull_meV_per_atom": 3, "band_gap_eV": 2.75, "band_gap_with_spin_orbit_eV": 2.79, "magnetic_order": "none"}, "notes_on_the_results": {"notes": ["With 2% less and more volume (steps of 0.02 in ln V), and the shape and atoms relaxed, the pressure changes by +2.74 and −2.51 GPa, which is a bulk modulus of 131 GPa. Each 1% of volume changes a by 0.35%, b by 0.28% and c by 0.37%, and the angles too.", "The r²SCAN gap changes by +108 meV when squeezed and by −107 meV when stretched, so dE/d ln V is −5.38 eV and dE/dP is 40.9 meV per GPa.", "The least direct gap changes by +116 meV when squeezed and by −114 meV when stretched, so its dE/d ln V is −5.75 eV and its dE/dP is 43.8 meV per GPa.", "The remaining notes are on the crystal's structure and ground state.", "Learned potentials relaxed some other structures of this formula and put them higher, and DFT didn't calculate them, so one may still be lower."]}, "run_times": {"this_property": ["r²SCAN relaxation in a fixed cell, 9 runs (20 atoms, 140 k-points): from 24 s (1 step) to 50 s (5 steps) on 16 vCPUs (AMD EPYC), summing to 5.5 min.", "r²SCAN single point with band energies, 3 runs (20 atoms, 36 k-points, bands at 37 k-points): 9 to 11 s each on 16 vCPUs (AMD EPYC), summing to 30 s.", "Together these used 96 vCPU-minutes."]}}